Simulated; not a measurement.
{"formula": "CrFeIr", "space_group": "P-6m2", "property": "altermagnetism and spin splitting", "method": {"name": "r²SCAN", "program": "dft", "known_error": "Its classing of a given order agreed with a second analysis for all 137 antiferromagnets in our tests, so it is as sure as the calculated order and structure."}, "notes": ["In the calculated order, spins are opposed in all of the Cr–Fe pairs at 2.39 Å and in all of the Cr–Cr pairs at 2.64 Å. The real crystal's pattern can be another.", "The values leave out spin–orbit coupling.", "The remaining notes are on the crystal's structure and ground state.", "r²SCAN puts the magnetic metals Cr, Fe and Co too low in energy beside many of their compounds, so one that has been made can seem unstable, most of all where that element is among its competing phases.", "r²SCAN can give a metal moments that are too large, or that the real one lacks, and can choose the wrong order.", "r²SCAN's large moments on Cr made several metals' volumes over 5% too large in our tests."], "values": {"is_altermagnet": false, "largest_spin_moment_within_a_sphere_μB": 2.84}, "structure": {"cell": {"a": 4.137, "c": 2.636}, "sites": [["Cr", "1a", 0, 0, 0], ["Fe", "1c", "1/3", "2/3", 0], ["Ir", "1f", "2/3", "1/3", 0.5]], "relaxed_in": "r²SCAN", "starting_structure": "a calculated one from the Alexandria database"}, "ground_state": {"method": "r²SCAN", "program": "dft", "energy_above_hull_meV_per_atom": 88, "magnetic_order": "antiferromagnetic"}, "notes_on_the_results": {"notes": ["It isn't an altermagnet, since a translation takes one spin's atoms to the other's, which makes the two spins' bands the same at every k-point. None of the orders that were searched is one."]}}